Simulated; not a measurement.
{"step": "SiH2I* → SiH2* + I*", "face": "tetragonal WSi₂(112)", "about": "Part of a network of reactions for the thermal atomic layer deposition of WSi2 on itself. The slab was cut from the crystal at rev-vdW-DF2's lattice (a = 3.226, c = 7.858 Å), and is 8.4 Å thick, with its lowest 57% of atoms held and Si outermost. In rev-vdW-DF2 it had the lowest surface energy of 19 endings of 9 low-index faces that aren't polar, each in its smallest cell, at chemical potentials midway between those of the film's equilibria with its two neighbouring solids. In rev-vdW-DF2's tests of this slab with Cl, CO and an adatom, a finer k-mesh than the energies' moved an energy of adsorption by up to 0.005 eV (0.3%), a wider cell (where the site was the same) by 0.04 eV (2.4%), and more held layers by 0.09 eV (5.5%), where the percentages are of those energies' mean size. Its outer atoms shift off their symmetric places, in patterns that lie within 0.02 eV a cell of one another. The film is taken to be this form of the crystal, though it may grow in another, or be amorphous.", "method": "Plane-wave PAW DFT in our DFT code. rev-vdW-DF2 made the structures and vibrations, from starts that learned potentials proposed, and r²SCAN+rVV10, optB88-vdW and RPBE are single points on those structures. optB88-vdW is close kin to rev-vdW-DF2, so their agreement shows little, and RPBE has no dispersion, so it binds large fragments too weakly. A star marks what is adsorbed. Each fragment is alone in its cell on a clean face, where a film that grows is crowded and rough. Energies are electronic, with no zero-point energy unless they say so. The slab is W24Si60, with its lowest 48 atoms held, in a cell of 1.24 nm² by 25 Å, with a dipole correction. Its k-mesh is 2×2 shifted for structures and 3×3 for energies, which are extrapolated from a Gaussian smearing of 0.2 eV. Each energy had a search for lower electronic states. rev-vdW-DF2's also tested for a magnet, and the other methods have spin only where it found one. Wavenumbers are with the slab held still, so by the reduced mass the stretch of a bond to one of its atoms is too low, by up to about half where that atom is much the lighter. Reactants and products are each at their lowest found, and apart, from runs that aren't among those timed here. Atoms count as bonded within 1.22 times the sum of their covalent radii plus 0.1 Å, and hollows of different stacking aren't told apart.", "search": "The learned potential PET-MAD began 18 scans and 40 guesses with the bonds half made, and refined the lowest, which it also tried at 24 other places. Another learned potential climbed from 32 copies of the lowest tops. DFT tried 4 of the lowest paths, and a lower one may exist. Moves between sites and conformers are taken to be faster than the step. One calculator jumped between all these structures, which is the likely cause of any warning on its trajectory's energy.", "known_errors": ["Against 15 barriers of small molecules on Ru, Rh, Ir and NiAl, derived from measurements (three are those of functionals that match molecular beams, one of them RPBE), the mean absolute error was 0.41 eV (46% of the mean size) in rev-vdW-DF2, 0.50 (55%) in r²SCAN+rVV10, 0.35 (39%) in optB88-vdW and 0.16 (18%) in RPBE. On average rev-vdW-DF2 put the 7 from the gas 0.56 eV (77%) too low, the 5 splittings on the surface 0.29 eV (31%) too low and the 3 recombinations 0.28 eV (22%) too high. In rev-vdW-DF2, 29 differences between them of over 0.2 eV (0.87 on average) were 58% off, and 86% had the right sign. So rev-vdW-DF2 missed our pass mark (0.2 eV and 25%, with differences under 50% off and 85% right in sign). RPBE met it. Trends between faces are barely tested. No measured case had a halogen, a precursor or a large ligand, or was on Mo or a silicide.", "A random 162 steps were searched again on PET-MAD alone, about three times as hard and from another seed. In rev-vdW-DF2 its top was over 0.1 eV lower (about 14% of a typical barrier) in 24, and that much higher in 11. Only 10 of the lower ones were converged saddles that lead to the products, and those were at most 0.5 eV lower.", "As a test of the program alone, VASP made r²SCAN+rVV10 single points on the same structures for 1099 steps of smaller fragments without spin. Its barriers differed from our DFT code's by a mean 0.004 eV (0.6% of their mean size), and by at most 0.03."], "outcome": "On the lowest proposed path DFT found no saddle, and its start relaxed straight to the products. The top is no stationary point: DFT relaxed it with its reacting coordinates held where PET-MAD's path was highest, and with springs on any other bond within the adsorbate that was about to part.", "top_above_the_reactants_eV": {"r²SCAN+rVV10": 0.18, "optB88-vdW": 0.19, "RPBE": 0.34}, "reaction_energy_eV": {"rev-vdW-DF2": -0.56, "r²SCAN+rVV10": -0.67, "optB88-vdW": -0.48, "RPBE": -0.45, "range": "0.22 eV, 41% of their mean size (0.19 eV without RPBE)", "signs": "agree"}, "rates": {"about": "By transition-state theory, at kT/h over the highest in free energy of the top and the two sides, with no tunnelling, diffusion or count of equivalent paths. Where two fragments meet, a constant is per site, and is to be multiplied by both coverages. The adsorbate's atoms vibrate harmonically on a rigid slab, with imaginary modes and those under 50 cm⁻¹ raised to that, which understates the entropy of what is loosely bound.", "°C": [200, 300, 400], "forward": {"rev-vdW-DF2_zero_point_change_to_the_top_eV": -0.01, "rev-vdW-DF2_prefactor_over_the_top_at_300_°C_per_s": "7.1e+11", "log10_rate_constant_per_s": {"rev-vdW-DF2": [10.8, 11.0, 11.1], "r²SCAN+rVV10": [10.1, 10.4, 10.6], "optB88-vdW": [10.0, 10.3, 10.6], "RPBE": [8.3, 9.0, 9.4], "range": [2.5, 2.0, 1.7], "range_without_RPBE": [0.8, 0.7, 0.5]}}, "backward": {"rev-vdW-DF2_zero_point_change_to_the_top_eV": 0.0, "rev-vdW-DF2_prefactor_over_the_top_at_300_°C_per_s": "1.4e+12", "log10_rate_constant_per_s": {"rev-vdW-DF2": [5.1, 6.3, 7.2], "r²SCAN+rVV10": [3.1, 4.7, 5.8], "optB88-vdW": [5.0, 6.3, 7.1], "RPBE": [3.8, 5.2, 6.3], "range": [2.0, 1.6, 1.4], "range_without_RPBE": [2.0, 1.6, 1.4]}}}, "in_rev-vdW-DF2": {"apart": {"SiH2I*": "Si to 1 Si", "I*": "I to 1 Si", "SiH2*": "Si to 1 Si and 1 W"}, "along_the_path": {"top": {"eV_against_the_top_on_the_structures_mesh": 0.0, "parting_Si1–I4_Å": 3.8, "bonded": "Si to 1 Si and 1 W; I to 1 Si"}, "after": {"eV_against_the_top_on_the_structures_mesh": -0.63, "parting_Si1–I4_Å": 3.5, "bonded": "Si to 1 Si and 1 W; I to 1 Si"}}, "at_the_top": {"bonds_to_the_slab_Å": {"Si1–Si(s)": [2.31], "Si1–W(s)": [2.62], "I4–Si(s)": [2.78]}, "own_bonds_Å": {"Si1–H2": 1.51, "Si1–H3": 1.49}, "bader_charge_e": -0.24, "bader_charges_e": {"Si1": 1.39, "H2": -0.64, "H3": -0.64, "I4": -0.35}, "work_function_eV": {"clean": 4.63, "with_it": 4.82}, "d_band_centre_of_the_bonded_atoms_when_clean_eV": -0.31, "largest_move_of_a_slab_atom_Å": 0.75, "wavenumbers_cm-1": "22i 51 87 94 216 321 467 545 582 902 2064 2134", "structure_Å": "Si1 0.00 0.00 1.42; H2 0.68 -1.14 2.14; H3 -0.89 0.72 2.38; I4 -3.67 -0.28 2.34; W(s) -0.55 -0.26 -1.12; Si(s) 1.57 1.20 0.21; Si(s) -2.44 -1.41 0.12"}}, "run_times": ["a search for a fragment's poses with the learned potential PET-MAD (88 atoms): 162 s on 16 vCPUs (Intel Xeon).", "a search for a step's saddles with the learned potential PET-MAD (88 atoms): 1,148 s on 16 vCPUs (AMD EPYC).", "rev-vdW-DF2 search for a saddle and its ends in our DFT code, with the learned potential PET-MAD choosing the steps, 2 runs (88 atoms): 369 to 1,310 s each on 16 vCPUs (AMD EPYC).", "rev-vdW-DF2 relaxation of a slab in our DFT code (84 atoms): 26 s on 16 vCPUs (AMD EPYC).", "rev-vdW-DF2 single point on a slab in our DFT code, with a search for lower electronic states, 3 runs (84 to 88 atoms): 16 to 238 s each on 16 vCPUs (AMD EPYC).", "r²SCAN+rVV10 single point on a slab in our DFT code, with a search for lower electronic states, 2 runs (84 to 88 atoms): 82 to 109 s each on 16 vCPUs (AMD EPYC).", "optB88-vdW single point on a slab in our DFT code, with a search for lower electronic states, 2 runs (84 to 88 atoms): 29 to 35 s each on 16 vCPUs (AMD EPYC).", "RPBE single point on a slab in our DFT code, with a search for lower electronic states, 2 runs (84 to 88 atoms): 19 to 45 s each on 16 vCPUs (AMD EPYC).", "searches for saddles and their ends with a learned potential, and not DFT (88 atoms): 21 s on one shared H100.", "rev-vdW-DF2 force constants of an adsorbate by finite differences in our DFT code (88 atoms): 556 s on 16 vCPUs (Intel Xeon)."]}